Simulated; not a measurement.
{"formula": "Mg3CdTe4", "space_group": "P-4m2", "property": "point defect", "of": {"defect": "Mg on Cd's site"}, "method": {"name": "HSE06 supercell at one k-point, with the atoms held where r²SCAN+rVV10 left them after a search in PBEsol, and corrected for its size", "program": "VASP 6.6.1, with our DFT code for the band gap and the permittivities, and pydefect 0.10.1 for the correction", "known_error": "This sort of defect wasn't checked systematically, but donors' levels deeper than 0.1 eV were 0.3 eV from measured ones on average, and anion vacancies' 0.5 eV."}, "notes": ["Charges from +2 to −2 were calculated, in a supercell of 48 atoms whose images lie 10.2 Å apart. There, at one mean-value k-point, away from Γ, VASP relaxed 14 defect structures with PBEsol, and then, with r²SCAN+rVV10, the best at each charge that the defect held. A relaxation stops, often at its first step in the second functional, once it is predicted to gain under 4 meV more in the first or 8 meV in the second, and that gain is counted. One that runs out of steps may have up to 50 meV left. The size correction (after Kumagai and Oba) uses a static permittivity of 7.8 to 7.9 by axis.", "An electron that might trap itself beside it wasn't sought. Places off the site weren't searched at a charge of 0, and so small an ion may lie lower at one. Only the nearest neighbours are listed, so longer bonds may be left out.", "The remaining notes are on the crystal's structure and ground state.", "The gap in r²SCAN+rVV10 is typically 20 to 30% too narrow, by our tests.", "With spin–orbit coupling a gap in r²SCAN+rVV10 is usually too narrow, so it needn't be nearer the real one than the gap without."], "caution": "Some of these results are doubtful; see the notes after them.", "structure": {"cell": {"a": 4.571, "c": 12.894}, "sites": [["Mg", "1a", 0, 0, 0], ["Mg", "2f", 0.5, 0.5, 0.2484], ["Cd", "1d", 0, 0, 0.5], ["Te", "2g", 0, 0.5, 0.1243], ["Te", "2g", 0, 0.5, 0.6285]], "relaxed_in": "r²SCAN+rVV10", "starting_structure": "a calculated one, made by putting other elements into a structure from the Materials Project or the Crystallography Open Database and relaxing it with the learned potential PET-OMat"}, "values": {"host_band_gap_eV": 2.77, "stable_charges": [0], "transition_levels": []}, "ground_state": {"method": "r²SCAN+rVV10", "program": "our DFT code", "energy_above_hull_meV_per_atom": 2, "magnetic_order": "none"}, "notes_on_the_results": {"notes": ["VASP then ran HSE06 on one of the defect's structures and on the perfect cell, with the atoms held. Those are the states that were stable in r²SCAN or might become so, and the hybrid hasn't tested any other charge. The valence-band top is the perfect cell's highest level, moved by r²SCAN's step from its k-point to the true top, and the gap of 2.8 eV is HSE06's by our DFT code. These values leave out spin–orbit coupling, which narrows the ground state's gap by 0.25 eV.", "The defect is neutral at every Fermi level, with no level found in the gap. No positive state was found to be stable in the gap. No negative state was found to be stable in the gap.", "Counting from the valence-band top, the study from r²SCAN+rVV10's energies, in the same gap, has no level in the gap.", "At a charge of 0, it has 4 Te at 2.81 Å, where Cd had 4 Te at 2.82 Å.", "HSE06 often makes so wide a gap too narrow, by a few tenths of an eV or, in the widest, by over 2 eV, so levels may lie further from one edge or both than is given, and one just inside the true gap may be missed."]}, "run_times": {"this_property": ["Our DFT code, r²SCAN single point, 2 runs (8 atoms): 7 s (32 k-points) and 13 s (128 k-points) on 4 vCPUs (Intel Xeon).", "Our DFT code, r²SCAN single point with band energies, 3 runs (8 atoms): from 9 s (32 k-points, bands at 3 k-points) to 15 s (147 k-points, bands at 4 k-points) on 4 vCPUs, summing to 38 s.", "Our DFT code, HSE06 single point with band energies (8 atoms, 36 k-points, bands at 2 k-points): 54 s on 16 vCPUs (AMD EPYC).", "Our DFT code, r²SCAN DFPT Γ-point phonons, permittivity and Born charges with their ground state (8 atoms, 72 k-points, further k-points of its own for the field's response): 49 s on 16 vCPUs (AMD EPYC).", "pydefect, finite-size charge corrections, 15 runs: 2 to 3 s each on 4 vCPUs (AMD EPYC), summing to 33 s.", "Its runs, timed or not, include those on the perfect crystal, and the semilocal search for the defect's structures."]}}